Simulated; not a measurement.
{"formula": "NiPt8", "space_group": "I4/mmm", "property": "band gap", "method": {"name": "HSE06, without phonons or spin–orbit coupling", "program": "dft", "known_error": "In our tests HSE06 closed several narrow gaps, of up to 0.3 eV, and an optical one of 0.75 eV. A zero can also be false where the real crystal has a lower symmetry."}, "notes": ["The remaining notes are on the crystal's structure and ground state.", "Another structure of this formula, one from OQMD in space group I4/mmm too but with its atoms arranged differently, lies 29 meV per atom below the crystal.", "r²SCAN can give a metal moments that are too large, or that the real one lacks, and can choose the wrong order."], "caution": "The crystal's structure or ground state is in some doubt; see the notes after the results.", "structure": {"cell": {"a": 10.021, "c": 2.707}, "sites": [["Ni", "2a", 0, 0, 0], ["Pt", "8h", 0.3407, 0.3407, 0], ["Pt", "8i", 0.3313, 0, 0]], "relaxed_in": "r²SCAN", "starting_structure": "a calculated one from the Alexandria database"}, "values": {"band_gap_eV": 0.0}, "ground_state": {"method": "r²SCAN", "program": "dft", "energy_above_hull_meV_per_atom": 30, "band_gap_eV": 0.0, "band_gap_with_spin_orbit_eV": 0.0, "magnetic_order": "antiferromagnetic"}, "notes_on_the_results": {"notes": ["The remaining notes are on the crystal's structure and ground state.", "In its magnetic order, a distortion shifts atoms by up to 0.02 Å, which is averaged out in the structure that is given."]}, "run_times": {"this_property": ["HSE06 single point with band energies (18 atoms, 80 k-points, bands at 7 k-points, spin-polarised): 12 min on 32 vCPUs (AMD EPYC).", "HSE06 single point (18 atoms, 80 k-points, spin-polarised): 15 min on 16 vCPUs (AMD EPYC).", "Together these used 11 vCPU-hours."]}}